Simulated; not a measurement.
{"pair": "Be–Re", "atomic_numbers": [4, 75], "series": ["Short-range repulsion between Be and another atom", "Short-range repulsion between Re and another atom"], "about": "The energy of two neutral atoms as they're pushed together, over that of the separate atoms in the same method. It sets how an ion scatters and slows in plasma etching, sputtering and implantation. Each value is that of the lowest electronic state found with the nuclei at rest. A real collision can be too fast to stay in that state, and can eject electrons, and in a solid the neighbours change the last few eV.", "method": "All-electron calculations in PySCF, spin-unrestricted, with scalar relativity (spin-free X2C), Gaussian nuclei, density fitting and no spin–orbit coupling. The basis is Dyall's uncontracted all-electron triple-zeta one, to which we added even-tempered diffuse functions, and d and f functions in its gaps. It has no counterpoise correction. Of the functionals, r²SCAN is the main one, and only ωB97M-V has a term for dispersion.", "search": "At each distance r²SCAN searched the spins and the numbers of filled σ, π, δ and φ orbitals, in the like double-zeta basis, with real orbitals and the symmetry C2v. It moved one electron at a time, tried the neighbouring distances' configurations and orbitals, and tried opposite spins on the two atoms. The other methods ranked up to twelve of its configurations within 2 eV of its lowest, in that basis. Its own lowest few and each of theirs were then run in the triple-zeta basis, where each method gives its lowest. They all start from r²SCAN's orbitals, so they can miss a state that it puts higher or lacks, as where Hartree–Fock would part the two spins further, or slide into another of the same symmetry. No solution's stability was tested, so one may be a saddle point, and too high. For each free atom, up to eight within 2 eV were run in every method. A d-block atom was also run from every high-spin filling of its s and d orbitals, and of their hybrids. Under about 100 eV, Hartree–Fock then made a like search of its own for the pair, and gives the lower of its two results. MP2 and CCSD(T) weren't run on that search's states.", "correlated_methods": "CCSD(T) is unrestricted MP2 in the triple-zeta basis, plus the difference between CCSD(T) and MP2 in the double-zeta one, without its highest empty orbitals. For the pair it's the lowest over the configurations that are lowest in r²SCAN, ωB97M-V or MP2. A run with an amplitude over 0.6 has broken down, and isn't counted, for the pair or for an atom. CCSD(T) also needs the same Hartree–Fock determinant in both bases. So under 100 eV it isn't given where a jump in the difference between their MP2 correlation energies suggests otherwise, as at about 0.2% of points. MP2 and CCSD(T) correlate the outer 33 of the 79 electrons, and are given only at distances where a gap still lies between those and the rest. In MP2 tests of four heavy pairs that freeze shallow shells, that raised the repulsion by up to 4% at 20 to 110 eV, and by up to 16% at a few eV.", "formulas": "ZBL, Kr–C and Molière aren't calculations of this pair. They're the general screened Coulomb formulas that simulators of sputtering and implantation use, with the last two on Firsov's screening length, as in SDTrimSP's manual (Mutzke et al., report IPP 2019-02).", "numerical_checks": "A sample of 89 pairs was searched again, about twice as widely. Atoms with open d shells are the hardest to search, and there is one such atom in 39 of those pairs, and two in 14. Of the sample's 1845 distances, the second search was over 0.05 eV lower at 5 (at worst by 0.08 eV, for Mg–La at 2.2 Å, or 4% of its energy of 2.11 eV), and the first at 4 (at worst by 0.12 eV, for Br–Zr at 2 Å, or 7.1% of its energy of -1.67 eV). At 24 test geometries of 12 pairs, a much finer grid, exact integrals on the same density, and dropping fewer nearly dependent functions each moved r²SCAN's repulsion by at most 0.004 eV, and at most 0.7%.", "lab_check": "This sort of pair hasn't been checked against measurements, which we have only for pairs of noble gases. Pairs of noble gases missed our check against 26 curves of 14 pairs, which were fitted to the scattering of fast beams between 1954 and 1974, and mostly come from one review (Leonas, Sov. Phys. Usp. 15, 266 (1973)). At the middles of those curves, from 0.4 to 78 eV, r²SCAN's closest approach is off by a mean 5.4% (the mark was 5%, the signed mean is +3.7% and the worst 13%), CCSD(T)'s by 5.4% and the ZBL formula's by 9.7%. In its changes between pairs, of a mean 0.61 Å, r²SCAN is off by 21% (the mark was a third), with the right sign in 219 of the 222 over 0.1 Å.", "doubts": ["All the methods lack spin–orbit coupling, which is strong in Re. In rough tests of six pairs with W, Pt, Pb or Bi (smeared r²SCAN without spin, in the double-zeta basis), it raised the repulsion by 8 to 48% at 2 to 5 eV, and moved it by up to 5% near 35 eV, and by at most 0.6% over 200 eV. So the last few eV are probably too low, and the free atom's spin needn't be the real one's."], "free_atoms_in_r²SCAN": {"Be": {"spin": 0, "highest_filled_level_eV": -5.75}, "Re": {"spin": 5, "highest_filled_level_eV": -4.91}}, "energies_eV": [{"distance_Å": 0.15, "r²SCAN": 8812.7, "LDA": 8808.2, "PBE0": 8811.1, "ωB97M-V": 8812.4, "Hartree–Fock": 8812.1, "MP2": 8808.8, "CCSD(T)": 8809.8, "ZBL": 9769.6, "Kr–C": 9149.4, "Molière": 8793.6}, {"distance_Å": 0.2, "r²SCAN": 4854.9, "LDA": 4852.0, "PBE0": 4854.2, "ωB97M-V": 4855.1, "Hartree–Fock": 4854.1, "MP2": 4850.4, "CCSD(T)": 4851.5, "ZBL": 5584.5, "Kr–C": 5201.4, "Molière": 5059.0}, {"distance_Å": 0.25, "r²SCAN": 2951.5, "LDA": 2948.7, "PBE0": 2951.3, "ωB97M-V": 2952.3, "Hartree–Fock": 2951.9, "MP2": 2947.6, "CCSD(T)": 2948.7, "ZBL": 3468.6, "Kr–C": 3228.0, "Molière": 3212.6}, {"distance_Å": 0.3, "r²SCAN": 1928.5, "LDA": 1925.3, "PBE0": 1928.7, "ωB97M-V": 1929.9, "Hartree–Fock": 1931.2, "MP2": 1925.8, "CCSD(T)": 1927.1, "ZBL": 2278.5, "Kr–C": 2120.2, "Molière": 2179.1}, {"distance_Å": 0.35, "r²SCAN": 1314.7, "LDA": 1311.3, "PBE0": 1315.2, "ωB97M-V": 1316.3, "Hartree–Fock": 1319.0, "MP2": 1312.6, "CCSD(T)": 1314.3, "ZBL": 1560.1, "Kr–C": 1449.7, "Molière": 1547.2}, {"distance_Å": 0.4, "r²SCAN": 919.0, "LDA": 915.7, "PBE0": 919.6, "ωB97M-V": 920.5, "Hartree–Fock": 923.9, "MP2": 916.9, "CCSD(T)": 918.9, "ZBL": 1103.4, "Kr–C": 1022.0, "Molière": 1134.7}, {"distance_Å": 0.45, "r²SCAN": 656.2, "LDA": 653.1, "PBE0": 656.8, "ωB97M-V": 657.6, "Hartree–Fock": 661.2, "MP2": 654.1, "CCSD(T)": 656.2, "ZBL": 801.1, "Kr–C": 738.4, "Molière": 852.0}, {"distance_Å": 0.5, "r²SCAN": 478.6, "LDA": 475.7, "PBE0": 479.3, "ωB97M-V": 480.0, "Hartree–Fock": 483.5, "MP2": 476.8, "CCSD(T)": 478.8, "ZBL": 594.2, "Kr–C": 544.4, "Molière": 650.9}, {"distance_Å": 0.6, "r²SCAN": 269.4, "LDA": 266.6, "PBE0": 270.0, "ωB97M-V": 270.6, "Hartree–Fock": 274.3, "MP2": 268.3, "CCSD(T)": 270.0, "ZBL": 344.1, "Kr–C": 310.8, "Molière": 394.2}, {"distance_Å": 0.7, "r²SCAN": 159.0, "LDA": 156.4, "PBE0": 159.5, "ωB97M-V": 160.1, "Hartree–Fock": 163.8, "MP2": 158.6, "CCSD(T)": 160.0, "ZBL": 209.9, "Kr–C": 186.7, "Molière": 246.9}, {"distance_Å": 0.8, "r²SCAN": 95.67, "LDA": 93.19, "PBE0": 96.01, "ωB97M-V": 96.57, "Hartree–Fock": 100.2, "MP2": 95.54, "CCSD(T)": 96.72, "ZBL": 133.0, "Kr–C": 116.7, "Molière": 158.2}, {"distance_Å": 0.9, "r²SCAN": 58.27, "LDA": 56.01, "PBE0": 58.54, "ωB97M-V": 59.06, "Hartree–Fock": 62.29, "MP2": 58.29, "CCSD(T)": 59.23, "ZBL": 86.84, "Kr–C": 75.07, "Molière": 103.1}, {"distance_Å": 1.0, "r²SCAN": 36.24, "LDA": 34.18, "PBE0": 36.49, "ωB97M-V": 36.96, "Hartree–Fock": 39.6, "MP2": 36.38, "CCSD(T)": 37.19, "ZBL": 58.07, "Kr–C": 49.41, "Molière": 68.01}, {"distance_Å": 1.1, "r²SCAN": 22.61, "LDA": 20.96, "PBE0": 22.88, "ωB97M-V": 23.39, "Hartree–Fock": 25.77, "MP2": 23.16, "CCSD(T)": 23.66, "ZBL": 39.62, "Kr–C": 33.1, "Molière": 45.34}, {"distance_Å": 1.2, "r²SCAN": 14.1, "LDA": 12.74, "PBE0": 14.43, "ωB97M-V": 14.98, "Hartree–Fock": 17.2, "MP2": 14.78, "CCSD(T)": 15.21, "ZBL": 27.51, "Kr–C": 22.48, "Molière": 30.48}, {"distance_Å": 1.3, "r²SCAN": 8.728, "LDA": 7.607, "PBE0": 9.106, "ωB97M-V": 9.691, "Hartree–Fock": 11.79, "MP2": 9.495, "CCSD(T)": 9.853, "ZBL": 19.4, "Kr–C": 15.43, "Molière": 20.63}, {"distance_Å": 1.4, "r²SCAN": 5.182, "LDA": 4.25, "PBE0": 5.603, "ωB97M-V": 6.244, "Hartree–Fock": 8.263, "MP2": 6.071, "CCSD(T)": 6.337, "ZBL": 13.88, "Kr–C": 10.69, "Molière": 14.05}, {"distance_Å": 1.5, "r²SCAN": 2.772, "LDA": 1.927, "PBE0": 3.216, "ωB97M-V": 3.926, "Hartree–Fock": 5.877, "MP2": 3.842, "CCSD(T)": 3.962, "ZBL": 10.06, "Kr–C": 7.45, "Molière": 9.615}, {"distance_Å": 1.6, "r²SCAN": 1.158, "LDA": 0.368, "PBE0": 1.613, "ωB97M-V": 2.382, "Hartree–Fock": 4.218, "MP2": 2.437, "CCSD(T)": 2.382, "ZBL": 7.379, "Kr–C": 5.225, "Molière": 6.61}, {"distance_Å": 1.8, "r²SCAN": -0.466, "LDA": -1.138, "PBE0": 0.001, "ωB97M-V": 0.859, "Hartree–Fock": 2.281, "MP2": 0.887, "CCSD(T)": 0.823, "ZBL": 4.104, "Kr–C": 2.605, "Molière": 3.16}, {"distance_Å": 2.0, "r²SCAN": -0.994, "LDA": -1.37, "PBE0": -0.573, "ωB97M-V": 0.303, "Hartree–Fock": 1.105, "MP2": -0.012, "CCSD(T)": 0.239, "ZBL": 2.371, "Kr–C": 1.317, "Molière": 1.529}], "closest_approach": {"about": "The turning point of a head-on collision with that energy in the centre-of-mass frame, by interpolating each method's energies.", "values": [{"energy_eV": 1, "distance_Å": {"r²SCAN": 1.613, "LDA": 1.553, "PBE0": 1.655, "ωB97M-V": 1.77, "MP2": 1.783, "CCSD(T)": 1.765, "ZBL": 2.34, "Kr–C": 2.082, "Molière": 2.118}, "formulas'_errors_in_%_of_r²SCAN's_distance": {"ZBL": 45.1, "Kr–C": 29.1, "Molière": 31.3}, "of_the_methods_but_Hartree–Fock": {"spread_in_%_of_r²SCAN's_distance": 14.3, "against_ZBL": "all stop the atoms closer together"}}, {"energy_eV": 3, "distance_Å": {"r²SCAN": 1.489, "LDA": 1.449, "PBE0": 1.511, "ωB97M-V": 1.554, "Hartree–Fock": 1.712, "MP2": 1.555, "CCSD(T)": 1.555, "ZBL": 1.913, "Kr–C": 1.759, "Molière": 1.814}, "formulas'_errors_in_%_of_r²SCAN's_distance": {"ZBL": 28.5, "Kr–C": 18.2, "Molière": 21.9}, "of_the_methods_but_Hartree–Fock": {"spread_in_%_of_r²SCAN's_distance": 7.2, "against_ZBL": "all stop the atoms closer together"}}, {"energy_eV": 10, "distance_Å": {"r²SCAN": 1.272, "LDA": 1.248, "PBE0": 1.28, "ωB97M-V": 1.293, "Hartree–Fock": 1.346, "MP2": 1.288, "CCSD(T)": 1.297, "ZBL": 1.502, "Kr–C": 1.418, "Molière": 1.49}, "formulas'_errors_in_%_of_r²SCAN's_distance": {"ZBL": 18.1, "Kr–C": 11.5, "Molière": 17.1}, "of_the_methods_but_Hartree–Fock": {"spread_in_%_of_r²SCAN's_distance": 3.8, "against_ZBL": "all stop the atoms closer together"}}, {"energy_eV": 30, "distance_Å": {"r²SCAN": 1.04, "LDA": 1.027, "PBE0": 1.042, "ωB97M-V": 1.045, "Hartree–Fock": 1.064, "MP2": 1.042, "CCSD(T)": 1.047, "ZBL": 1.176, "Kr–C": 1.125, "Molière": 1.204}, "formulas'_errors_in_%_of_r²SCAN's_distance": {"ZBL": 13.1, "Kr–C": 8.2, "Molière": 15.8}, "of_the_methods_but_Hartree–Fock": {"spread_in_%_of_r²SCAN's_distance": 2.0, "against_ZBL": "all stop the atoms closer together"}}, {"energy_eV": 100, "distance_Å": {"r²SCAN": 0.791, "LDA": 0.786, "PBE0": 0.792, "ωB97M-V": 0.793, "Hartree–Fock": 0.8, "MP2": 0.791, "CCSD(T)": 0.793, "ZBL": 0.866, "Kr–C": 0.834, "Molière": 0.907}, "formulas'_errors_in_%_of_r²SCAN's_distance": {"ZBL": 9.5, "Kr–C": 5.4, "Molière": 14.7}, "of_the_methods_but_Hartree–Fock": {"spread_in_%_of_r²SCAN's_distance": 0.9, "against_ZBL": "all stop the atoms closer together"}}, {"energy_eV": 300, "distance_Å": {"r²SCAN": 0.58, "LDA": 0.579, "PBE0": 0.581, "ωB97M-V": 0.581, "Hartree–Fock": 0.583, "MP2": 0.58, "CCSD(T)": 0.581, "ZBL": 0.627, "Kr–C": 0.607, "Molière": 0.658}, "formulas'_errors_in_%_of_r²SCAN's_distance": {"ZBL": 8.0, "Kr–C": 4.5, "Molière": 13.3}, "of_the_methods_but_Hartree–Fock": {"spread_in_%_of_r²SCAN's_distance": 0.4, "against_ZBL": "all stop the atoms closer together"}}, {"energy_eV": 1000, "distance_Å": {"r²SCAN": 0.3879, "LDA": 0.3874, "PBE0": 0.388, "ωB97M-V": 0.3881, "Hartree–Fock": 0.3886, "MP2": 0.3876, "CCSD(T)": 0.3879, "ZBL": 0.415, "Kr–C": 0.4032, "Molière": 0.4216}, "formulas'_errors_in_%_of_r²SCAN's_distance": {"ZBL": 7.0, "Kr–C": 4.0, "Molière": 8.7}, "of_the_methods_but_Hartree–Fock": {"spread_in_%_of_r²SCAN's_distance": 0.2, "against_ZBL": "all stop the atoms closer together"}}, {"energy_eV": 3000, "distance_Å": {"r²SCAN": 0.2482, "LDA": 0.2481, "PBE0": 0.2482, "ωB97M-V": 0.2482, "Hartree–Fock": 0.2482, "MP2": 0.2481, "CCSD(T)": 0.2481, "ZBL": 0.2666, "Kr–C": 0.2583, "Molière": 0.2583}, "formulas'_errors_in_%_of_r²SCAN's_distance": {"ZBL": 7.4, "Kr–C": 4.1, "Molière": 4.1}, "of_the_methods_but_Hartree–Fock": {"spread_in_%_of_r²SCAN's_distance": 0.1, "against_ZBL": "all stop the atoms closer together"}}]}, "momentum_transfer_cross_section": {"about": "The classical scattering integral of 1 − cos θ over the impact area, at that energy in the centre-of-mass frame, by our own quadrature. A calculated curve counts only where it's positive, so the pair's attraction is left out. The nuclear stopping is the energy that the moving atom loses to one at rest, integrated over the impact area, and so is that area times half its loss in a head-on collision. It's for the elements' mean masses, and leaves out electronic stopping.", "values": [{"energy_eV": 100, "area_Å²": {"r²SCAN": 2.36, "LDA": 2.32, "PBE0": 2.36, "ωB97M-V": 2.36, "MP2": 2.35, "CCSD(T)": 2.37, "ZBL": 2.86, "Kr–C": 2.65, "Molière": 3.11}, "formulas'_errors_in_%_of_r²SCAN's_area": {"ZBL": 21.5, "Kr–C": 12.5, "Molière": 31.8}, "nuclear_stopping": {"Be on Re": {"energy_in_the_laboratory_eV": 105, "eV_Å²": {"r²SCAN": 21.8, "ZBL": 26.4}}, "Re on Be": {"energy_in_the_laboratory_eV": 2166, "eV_Å²": {"r²SCAN": 450.0, "ZBL": 546.0}}}}, {"energy_eV": 300, "area_Å²": {"r²SCAN": 1.33, "LDA": 1.32, "PBE0": 1.33, "ωB97M-V": 1.33, "MP2": 1.33, "CCSD(T)": 1.33, "ZBL": 1.56, "Kr–C": 1.46, "Molière": 1.73}, "formulas'_errors_in_%_of_r²SCAN's_area": {"ZBL": 17.0, "Kr–C": 9.2, "Molière": 29.6}, "nuclear_stopping": {"Be on Re": {"energy_in_the_laboratory_eV": 315, "eV_Å²": {"r²SCAN": 36.9, "ZBL": 43.2}}, "Re on Be": {"energy_in_the_laboratory_eV": 6499, "eV_Å²": {"r²SCAN": 763.0, "ZBL": 892.0}}}}, {"energy_eV": 1000, "area_Å²": {"r²SCAN": 0.626, "LDA": 0.624, "PBE0": 0.626, "ωB97M-V": 0.626, "MP2": 0.624, "CCSD(T)": 0.625, "ZBL": 0.72, "Kr–C": 0.678, "Molière": 0.771}, "formulas'_errors_in_%_of_r²SCAN's_area": {"ZBL": 15.0, "Kr–C": 8.4, "Molière": 23.3}, "nuclear_stopping": {"Be on Re": {"energy_in_the_laboratory_eV": 1048, "eV_Å²": {"r²SCAN": 57.8, "ZBL": 66.4}}, "Re on Be": {"energy_in_the_laboratory_eV": 21662, "eV_Å²": {"r²SCAN": 1190.0, "ZBL": 1370.0}}}}, {"energy_eV": 3000, "area_Å²": {"r²SCAN": 0.276, "LDA": 0.276, "PBE0": 0.277, "ωB97M-V": 0.277, "MP2": 0.276, "CCSD(T)": 0.276, "ZBL": 0.317, "Kr–C": 0.299, "Molière": 0.313}, "formulas'_errors_in_%_of_r²SCAN's_area": {"ZBL": 14.6, "Kr–C": 8.1, "Molière": 13.3}, "nuclear_stopping": {"Be on Re": {"energy_in_the_laboratory_eV": 3145, "eV_Å²": {"r²SCAN": 76.6, "ZBL": 87.8}}, "Re on Be": {"energy_in_the_laboratory_eV": 64985, "eV_Å²": {"r²SCAN": 1580.0, "ZBL": 1810.0}}}}]}, "electronic_states": {"about": "In r²SCAN. The screening is the energy as a share of the bare nuclei's repulsion. The spin is the excess of electrons with one spin over those with the other, or 2S. Where S² is well over S(S + 1), the determinant mixes several spin states, and its spin needn't be the true ground state's. Other methods' spins are given where their lowest configuration's differs. A dipole is positive if the second atom's end is. The next configuration's energy is over the lowest's, and is given only where one that was run lies within 1 eV. It has to differ in its numbers of σ, π, δ or φ electrons, or of doubly filled orbitals.", "values": [{"distance_Å": 0.15, "screening": 0.306, "electrons": "27 σ, 32 π, 16 δ, 4 φ", "spin": 1, "S²": 0.75, "highest_filled_level_eV": -5.63, "dipole_D": 0.35, "next_configuration_eV": 0.94, "starts_tried": 7}, {"distance_Å": 0.2, "screening": 0.225, "electrons": "27 σ, 32 π, 16 δ, 4 φ", "spin": 1, "S²": 0.75, "highest_filled_level_eV": -5.26, "dipole_D": 0.42, "next_configuration_eV": 0.47, "starts_tried": 8}, {"distance_Å": 0.25, "screening": 0.171, "electrons": "28 σ, 32 π, 15 δ, 4 φ", "spin": 1, "S²": 0.75, "highest_filled_level_eV": -6.27, "dipole_D": 0.9, "next_configuration_eV": 0.01, "starts_tried": 9}, {"distance_Å": 0.3, "screening": 0.134, "electrons": "28 σ, 32 π, 15 δ, 4 φ", "spin": 1, "S²": 0.75, "highest_filled_level_eV": -6.47, "dipole_D": 1.11, "next_configuration_eV": 0.68, "starts_tried": 7}, {"distance_Å": 0.35, "screening": 0.107, "electrons": "28 σ, 32 π, 15 δ, 4 φ", "spin": 1, "S²": 0.75, "highest_filled_level_eV": -6.13, "dipole_D": 1.29, "starts_tried": 7}, {"distance_Å": 0.4, "screening": 0.0851, "electrons": "28 σ, 32 π, 15 δ, 4 φ", "spin": 1, "S²": 0.75, "highest_filled_level_eV": -5.41, "dipole_D": 1.42, "starts_tried": 7}, {"distance_Å": 0.45, "screening": 0.0684, "electrons": "28 σ, 32 π, 15 δ, 4 φ", "spin": 1, "S²": 0.75, "highest_filled_level_eV": -4.85, "dipole_D": 1.56, "starts_tried": 9}, {"distance_Å": 0.5, "screening": 0.0554, "electrons": "28 σ, 32 π, 15 δ, 4 φ", "spin": 1, "S²": 0.75, "highest_filled_level_eV": -4.42, "dipole_D": 1.75, "starts_tried": 11}, {"distance_Å": 0.6, "screening": 0.0374, "electrons": "28 σ, 32 π, 15 δ, 4 φ", "spin": 1, "S²": 0.75, "highest_filled_level_eV": -3.9, "dipole_D": 2.19, "starts_tried": 15}, {"distance_Å": 0.7, "screening": 0.0258, "electrons": "28 σ, 32 π, 15 δ, 4 φ", "spin": 1, "S²": 0.75, "highest_filled_level_eV": -3.65, "dipole_D": 2.52, "starts_tried": 14}, {"distance_Å": 0.8, "screening": 0.0177, "electrons": "28 σ, 32 π, 15 δ, 4 φ", "spin": 1, "S²": 0.76, "highest_filled_level_eV": -3.55, "dipole_D": 2.67, "starts_tried": 16}, {"distance_Å": 0.9, "screening": 0.0121, "electrons": "28 σ, 32 π, 15 δ, 4 φ", "spin": 1, "S²": 0.76, "highest_filled_level_eV": -3.53, "dipole_D": 2.67, "spin_in_other_methods": {"Hartree–Fock": 3}, "next_configuration_eV": 0.69, "starts_tried": 14}, {"distance_Å": 1.0, "screening": 0.00839, "electrons": "28 σ, 32 π, 15 δ, 4 φ", "spin": 1, "S²": 0.77, "highest_filled_level_eV": -3.55, "dipole_D": 2.58, "spin_in_other_methods": {"Hartree–Fock": 3}, "next_configuration_eV": 0.13, "starts_tried": 16}, {"distance_Å": 1.1, "screening": 0.00576, "electrons": "29 σ, 32 π, 14 δ, 4 φ", "spin": 3, "S²": 3.9, "highest_filled_level_eV": -4.53, "dipole_D": -0.52, "next_configuration_eV": 0.77, "starts_tried": 17}, {"distance_Å": 1.2, "screening": 0.00392, "electrons": "29 σ, 32 π, 14 δ, 4 φ", "spin": 3, "S²": 3.95, "highest_filled_level_eV": -5.33, "dipole_D": 0.38, "starts_tried": 16}, {"distance_Å": 1.3, "screening": 0.00263, "electrons": "29 σ, 32 π, 14 δ, 4 φ", "spin": 3, "S²": 3.98, "highest_filled_level_eV": -5.63, "dipole_D": 0.82, "starts_tried": 17}, {"distance_Å": 1.4, "screening": 0.00168, "electrons": "29 σ, 32 π, 14 δ, 4 φ", "spin": 3, "S²": 3.97, "highest_filled_level_eV": -5.45, "dipole_D": 0.82, "starts_tried": 16}, {"distance_Å": 1.5, "screening": 0.000963, "electrons": "29 σ, 32 π, 14 δ, 4 φ", "spin": 3, "S²": 3.95, "highest_filled_level_eV": -5.23, "dipole_D": 0.6, "starts_tried": 15}, {"distance_Å": 1.6, "screening": 0.000429, "electrons": "29 σ, 32 π, 14 δ, 4 φ", "spin": 3, "S²": 3.95, "highest_filled_level_eV": -4.99, "dipole_D": 0.4, "next_configuration_eV": 0.93, "starts_tried": 15}, {"distance_Å": 1.8, "screening": -0.000194, "electrons": "29 σ, 32 π, 14 δ, 4 φ", "spin": 3, "S²": 4.07, "highest_filled_level_eV": -4.35, "dipole_D": 0.11, "next_configuration_eV": 0.4, "starts_tried": 18}, {"distance_Å": 2.0, "screening": -0.00046, "electrons": "30 σ, 31 π, 14 δ, 4 φ", "spin": 5, "S²": 8.81, "highest_filled_level_eV": -4.42, "dipole_D": 1.62, "spin_in_other_methods": {"LDA": 3}, "next_configuration_eV": 0.16, "starts_tried": 19}]}, "convergence_with_the_basis": [{"distance_Å": 0.25, "r²SCAN_eV": {"double_zeta": 2966.0, "triple_zeta": 2951.5, "quadruple_zeta": 2949.5}, "triple_over_quadruple_in_%": 0.1}, {"distance_Å": 0.6, "r²SCAN_eV": {"double_zeta": 272.3, "triple_zeta": 269.4, "quadruple_zeta": 269.1}, "triple_over_quadruple_in_%": 0.1}, {"distance_Å": 1.0, "r²SCAN_eV": {"double_zeta": 36.93, "triple_zeta": 36.24, "quadruple_zeta": 36.05}, "triple_over_quadruple_in_%": 0.5}, {"distance_Å": 1.5, "r²SCAN_eV": {"double_zeta": 2.891, "triple_zeta": 2.772, "quadruple_zeta": 2.737}, "triple_over_quadruple_in_%": 1.3}], "against_VASP": {"about": "How close VASP's PAW files can come. These are other runs than those above: r²SCAN without spin and with Fermi smearing of 0.3 eV, for the pair and its atoms, so that both codes treat spin and occupations alike. The values are free energies. VASP had its PBE-made files, a cubic box of 11 Å and the stated cutoff. Its error is against PySCF with all electrons, and includes those of its frozen cores, its overlapping spheres, its cutoff and its box, and that of PySCF's basis. The box's reached 3.5% in tests with Cs, at 3 eV. VASP's error is given as a percentage only where the all-electron repulsion is over 3 eV. A null is a run that didn't converge or finish, as VASP's may not where its spheres overlap far.", "values": [{"distance_Å": 0.7, "all_electrons_eV": 156.1, "VASP_eV": {"Be and Re at 400 eV": 72.19, "Be_sv and Re_pv at 400 eV": 209.7, "Be_sv_GW and Re_sv_GW at 900 eV": 177.4}, "error_in_%": {"Be and Re at 400 eV": -53.8, "Be_sv and Re_pv at 400 eV": 34.3, "Be_sv_GW and Re_sv_GW at 900 eV": 13.6}}, {"distance_Å": 0.8, "all_electrons_eV": 92.77, "VASP_eV": {"Be and Re at 400 eV": 48.98, "Be_sv and Re_pv at 400 eV": 126.2, "Be_sv_GW and Re_sv_GW at 900 eV": 102.6}, "error_in_%": {"Be and Re at 400 eV": -47.2, "Be_sv and Re_pv at 400 eV": 36.0, "Be_sv_GW and Re_sv_GW at 900 eV": 10.6}}, {"distance_Å": 0.9, "all_electrons_eV": 55.34, "VASP_eV": {"Be and Re at 400 eV": 33.14, "Be_sv and Re_pv at 400 eV": 74.19, "Be_sv_GW and Re_sv_GW at 900 eV": 58.82}, "error_in_%": {"Be and Re at 400 eV": -40.1, "Be_sv and Re_pv at 400 eV": 34.1, "Be_sv_GW and Re_sv_GW at 900 eV": 6.3}}, {"distance_Å": 1.0, "all_electrons_eV": 33.27, "VASP_eV": {"Be and Re at 400 eV": 22.31, "Be_sv and Re_pv at 400 eV": 42.97, "Be_sv_GW and Re_sv_GW at 900 eV": 34.12}, "error_in_%": {"Be and Re at 400 eV": -32.9, "Be_sv and Re_pv at 400 eV": 29.2, "Be_sv_GW and Re_sv_GW at 900 eV": 2.6}}, {"distance_Å": 1.1, "all_electrons_eV": 20.25, "VASP_eV": {"Be and Re at 400 eV": 14.9, "Be_sv and Re_pv at 400 eV": 24.71, "Be_sv_GW and Re_sv_GW at 900 eV": 20.49}, "error_in_%": {"Be and Re at 400 eV": -26.4, "Be_sv and Re_pv at 400 eV": 22.0, "Be_sv_GW and Re_sv_GW at 900 eV": 1.2}}, {"distance_Å": 1.2, "all_electrons_eV": 12.3, "VASP_eV": {"Be and Re at 400 eV": 9.716, "Be_sv and Re_pv at 400 eV": 13.99, "Be_sv_GW and Re_sv_GW at 900 eV": 12.54}, "error_in_%": {"Be and Re at 400 eV": -21.0, "Be_sv and Re_pv at 400 eV": 13.7, "Be_sv_GW and Re_sv_GW at 900 eV": 1.9}}, {"distance_Å": 1.3, "all_electrons_eV": 7.052, "VASP_eV": {"Be and Re at 400 eV": 5.894, "Be_sv and Re_pv at 400 eV": 7.595, "Be_sv_GW and Re_sv_GW at 900 eV": 7.286}, "error_in_%": {"Be and Re at 400 eV": -16.4, "Be_sv and Re_pv at 400 eV": 7.7, "Be_sv_GW and Re_sv_GW at 900 eV": 3.3}}, {"distance_Å": 1.4, "all_electrons_eV": 3.437, "VASP_eV": {"Be and Re at 400 eV": 2.97, "Be_sv and Re_pv at 400 eV": 3.668, "Be_sv_GW and Re_sv_GW at 900 eV": 3.596}, "error_in_%": {"Be and Re at 400 eV": -13.6, "Be_sv and Re_pv at 400 eV": 6.7, "Be_sv_GW and Re_sv_GW at 900 eV": 4.6}}, {"distance_Å": 1.5, "all_electrons_eV": 0.976, "VASP_eV": {"Be and Re at 400 eV": 0.812, "Be_sv and Re_pv at 400 eV": 1.145, "Be_sv_GW and Re_sv_GW at 900 eV": 1.069}}, {"distance_Å": 1.6, "all_electrons_eV": -0.63, "VASP_eV": {"Be and Re at 400 eV": -0.672, "Be_sv and Re_pv at 400 eV": -0.503, "Be_sv_GW and Re_sv_GW at 900 eV": -0.577}}, {"distance_Å": 1.8, "all_electrons_eV": -2.19, "VASP_eV": {"Be and Re at 400 eV": -2.174, "Be_sv and Re_pv at 400 eV": -2.149, "Be_sv_GW and Re_sv_GW at 900 eV": -2.159}}]}, "run_times": ["a free atom's levels in PySCF, in r²SCAN and then Hartree–Fock, to choose its frozen core, 2 runs (1 atoms): 2 to 19 s each on 16 vCPUs (AMD EPYC).", "all-electron runs of a free atom in PySCF: a search of its configurations in r²SCAN, and then LDA, PBE0, ωB97M-V, Hartree–Fock, MP2 and CCSD(T), 2 runs (1 atoms): 8 to 132 s each on 16 vCPUs (AMD EPYC).", "all-electron runs of the pair at each distance in PySCF: a search of its configurations in r²SCAN, and then LDA, PBE0, ωB97M-V, Hartree–Fock, MP2 and CCSD(T) (2 atoms): 3,122 s on 32 vCPUs (AMD EPYC).", "a search of the pair's configurations, in all-electron Hartree–Fock in PySCF (2 atoms): 3,041 s on 16 vCPUs (AMD EPYC).", "all-electron runs of a free atom in PySCF, from each high-spin filling of its s and d orbitals: r²SCAN, LDA, PBE0, ωB97M-V, Hartree–Fock, MP2 and CCSD(T) (1 atoms): 314 s on 16 vCPUs (Intel Xeon).", "all-electron r²SCAN single points without spin in PySCF, of the pair and its atoms (2 atoms): 117 s on 16 vCPUs (AMD EPYC)."]}